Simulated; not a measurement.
{"material": "amorphous B₀.₆Al₀.₄O₁.₅ on InP", "family": "amorphous insulators on silicon, germanium and other cubic channels", "design": {"channel": "InP", "host": "B", "guest": "Al", "share": 0.4, "nitrogen": 0}, "what": "band alignment of amorphous B₀.₆Al₀.₄O₁.₅ and InP(001), as the mean of 10 stacks", "method": "A stack is periodic, with two abrupt interfaces on InP(001), and has no native oxide, interlayer, hydrogen or fixed charge. Both of the channel's faces end in In. The insulator has just enough extra anions to take the electrons of the faces' cut bonds. The insulator was melted and quenched between the faces by the learned potential PET-MAD, with every mass set to 25 u, under restraints that keep the channel whole, its back bonds free of anions, the anions apart and the film unpolarised. Then r²SCAN relaxed it for up to about eight steps at one k-point, with the channel's inner planes held, and lined up the two sides by the potentials at their atoms. The insulator's edges are medians over 6 cells of the glass alone, which PET-MAD quenched and r²SCAN relaxed. They are from PBE0 with 1/ε∞ of exact exchange, in one snapshot of PET-MAD's zero-point and 300 K vibrations. The channel's edges are HSE06's at r²SCAN's lattice, with the valence edge raised as spin–orbit coupling raises r²SCAN's. The code is our DFT code, but for the channel's lattice and spin–orbit shift and the glass's ε∞, which are VASP's. The optical permittivity is from r²SCAN in VASP.", "check_against_measurements": {"summary": "This method failed its check, against internal photoemission from one group on 12 channels and photoemission from seven groups on silicon. Between channels, a change in the insulator's conduction edge over the channel's valence edge was 0.68 eV off (root mean square), where 0.5 was allowed and predicting no change gives 0.70. A change of insulator was 0.69 eV off for electrons, against 0.64, and 0.87 for holes, against 0.92. Without silica, both were about twice as far off as predicting no change. Against internal photoemission, the conduction edges of insulators other than silica lay 0.5 eV too low on silicon, on average, and 0.5 eV too high on germanium. Barriers for holes were 0.7 eV too high on average, and Al₂O₃'s and HfO₂'s on silicon 0.9 to 2.3 eV too high. Nine of the alloy channels weren't compared, SiGe among them. The channel's gap, which the barrier for electrons subtracts, is unchecked, as are the density, the permittivity and the bonds.", "properties": {}}, "caveats": ["The potential feels no long-range field, and it sets where the ions near the interface end up, and so the interface's dipole. Melting eight pairs again in r²SCAN moved their mean barriers by up to 0.7 eV, and the standard errors leave that out.", "A stack has a gap if r²SCAN gives it over 0.3 eV at its one k-point. The others are averaged in, and the mean is unsound if they are the majority.", "By our own rule, a cell is partly crystallised if its cations' strongest Bragg peak is over half a perfect crystal's. Glassy ones have 0.15 to 0.4 of it, and some lie between.", "The hybrid's gaps of these glasses can miss those of real films by about 2 eV either way. Silica's is 9.9 eV against a measured 8.9 (Afanas'ev and Stesmans, 2000)."], "percent_of_stacks_with_a_gap": 100.0, "channel_gap_ev": 1.329, "values": {"electron_barrier_ev": 4.409, "hole_barrier_ev": 3.082, "insulator_gap_ev": 8.82, "density_g_cm3": 2.106, "optical_permittivity": 2.21}, "standard_errors_of_sampling": {"electron_barrier_ev": 0.206, "hole_barrier_ev": 0.248, "insulator_gap_ev": 0.176, "density_g_cm3": 0.049, "optical_permittivity": 0.032}, "standard_deviation_between_stacks_ev": 0.628, "with_the_glass_edges_from": {"r2scan": {"electron_barrier_ev": 3.361, "hole_barrier_ev": 0.679}, "hse06": {"electron_barrier_ev": 3.607, "hole_barrier_ev": 1.533}, "dielectric_dependent_pbe0_at_rest": {"electron_barrier_ev": 4.594, "hole_barrier_ev": 3.323}}, "partly_crystallised_but_counted_with_the_rest": {"stacks": "0 of 10", "cells_of_the_glass": "0 of 6"}, "definitions": "The barrier for holes is the channel's valence edge less the insulator's, and that for electrons is the insulator's conduction edge less the channel's. By our own rule, the glass's valence edge passes over one filled level for every 20 anions, which in oxides usually puts it 0.2 to 0.7 eV under the highest, and with nitrogen can put it further. Its conduction edge passes over up to as many empty levels that are spread over fewer than ten atoms.", "run_times": ["r²SCAN and HSE06 on the channel's crystal in our DFT code (8 atoms): 28 s on 16 vCPUs (AMD EPYC).", "melt, quench and vibrations of the glass with PET-MAD, 6 runs (125 atoms): 2,730 to 4,845 s each on 4 vCPUs (AMD EPYC).", "r²SCAN relaxation of the glass in our DFT code, 6 runs (125 atoms): 120 to 436 s each on 16 vCPUs (AMD EPYC, Intel Xeon).", "levels of the glass in our DFT code, once with HSE06 and twice with dielectric-dependent PBE0, 6 runs (125 atoms): 251 to 324 s each on 16 vCPUs (AMD EPYC, Intel Xeon).", "melt and quench of the insulator on the channel with PET-MAD, 10 runs (275 atoms): 1,328 to 2,486 s each on 16 vCPUs (AMD EPYC).", "r²SCAN relaxation of the stack in our DFT code, 10 runs (275 atoms): 223 to 358 s each on 16 vCPUs (AMD EPYC, Intel Xeon)."]}